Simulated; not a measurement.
{"film": "amorphous In–Ga oxide (In:Ga = 3:1)", "defect": "one added H", "method": "Plane-wave PAW DFT in VASP 6.6.1, with the potentials In_d, Ga_d_GW, Zn, O and H, at 450 eV, in a periodic amorphous cell of about 72 metal atoms, made self-consistent at the one k-point (¼, ¼, ¼). Each run begins with a rough one in PBEsol, which in a charged cell gives a BRMIX warning, as it starts from neutral atoms. Every run is a single point at a structure that r²SCAN relaxed in our DFT code, in a cell that a learned potential had quenched. A defect's structure is a minimum from a search about one site. It needn't be the lowest there, nor its charge the stable one. The cell has one defect for about 100 O, and a uniform background cancels any charge. Its O are matched to the perfect film's by the least movement, which also names any vacant site, and a distance from the defect is from the nearest of that site and its H. The O K edge is the absorption of X-rays by one O's 1s electron, in the dipole approximation, as the mean of three polarisations. The cell is made self-consistent, without spin, with a whole 1s electron or half of one taken from that O and from the cell, in the meta-GGA r²SCAN or LAK. With that density held, the empty levels are found at four special k-points. A line's energy is its level, plus the cost in total energy of the whole hole in the same functional, plus one constant for each method, which puts crystalline ZnO's highest peak at 537.6 eV, the median of seven published spectra, which span 1.1 eV. Lines are Gaussians, 1 eV wide at half height, and there are no vibrations or excitations of a second electron. Everything is for 528 to 548 eV. The edge is where the cross-section first reaches 0.25 Mb, the mean energy is weighted by it, and a peak is a maximum that stands out by 3% of the highest. An initial-state shift is the depth of r²SCAN's 1s level with no hole, less the mean in the perfect cell. For that, the levels of the half of the atoms that lie furthest from the defect are aligned with the perfect cell's. The O is the hydroxyl's, or at a vacancy the one within 4 Å whose level the vacancy changes most, up or down. It's compared with the O at the same site of the perfect film. A film's spectrum would be the mean over all its O. The initial-state shifts aren't corrected for the charged defect's periodic images or background. In, Ga and Zn count as bonded to O within 2.65, 2.35 and 2.5 Å, and to H within 2.45, 2.2 and 2.25, and H to O within 1.3.", "film's_making": "The film is modelled by 8 cubic, periodic and stoichiometric cells of 180 atoms, with no surface and no hydrogen of their own. A learned potential cooled each from a melt, at 10 K/ps from 1,900 to 700 K, at no pressure. r²SCAN relaxed the cells to zero pressure, though a cube keeps a shear stress of about 1 GPa, and aged them: it put a vacancy (neutral, and +2) or a proton at each O, or a hydride beside each metal atom, relaxed, undid that and relaxed again, and kept any form that was over 0.04 eV lower with no O–O or metal–metal bond. A wider search can still find lower ones. A sputtered or ALD film isn't made so, and its structure may differ.", "known_errors": "At three sites in r²SCAN with a whole hole, a 3×3×3 mesh in place of the four k-points changed the cross-section by 1% on average, and moved the edge and peaks by at most 0.1 eV, though a faint peak can come or go. No larger cell was tried, and no second code has repeated a spectrum.", "lab_check": "Six measured peaks of crystalline β-Ga₂O₃, In₂O₃ and Mg(OH)₂ were compared with our nearest ones. On the scale that we had fixed beforehand, from the highest peaks of ZnO and MgO, r²SCAN's with a whole hole were 1.0 eV off on average, or 30% of the peaks' spacing, which misses our bar of 15%. That matched different peaks of MgO, so after seeing the spectra we set the scale here on ZnO alone. On it the miss is 0.5 eV (15%) with a whole hole in either functional, which is no fresh test. Half a hole does as well on the oxides, but gives no separate first peak in the hydroxide. The heights weren't checked, and we found no measured spectrum of a film like these or of a defect.", "series": "O K edges: added H atoms in amorphous In–Ga oxide (In:Ga = 3:1)", "cell": {"name": "cell 8, site 112", "atoms_with_no_defect": "In54 Ga18 O108", "side_Å": 13.25, "film's_density_g/cm³": 6.51}, "charge": "+1", "hydrogen_is": "a hydroxyl", "atoms_within_4_Å_of_the_defect_or_described_below,_by_their_numbers_in_this_cell,_xyz_in_Å": "H 180: 0.00 0.00 0.00; O 110: -0.01 0.90 -0.38; O 89: -0.80 -1.63 1.13; In 30: -2.18 1.22 -0.45; O 90: -1.55 1.34 1.76; O 162: 2.04 -1.31 1.21; In 23: 0.29 2.37 1.28; O 95: 1.76 -0.48 -2.23; In 0: 1.91 -2.02 -0.73; In 42: 1.95 1.55 -1.75; O 112: -2.00 -0.61 -2.22; In 1: -0.75 -0.27 2.96; O 129: 1.06 0.95 2.78; O 96: 0.25 -2.98 -1.66; O 120: 1.60 3.11 -0.28; Ga 60: 2.63 -0.03 2.34; In 39: -2.86 -2.00 0.98; O 84: -3.67 -0.18 0.01; In 45: 0.25 -3.33 1.82; O 158: 0.47 1.99 -3.24; O 86: -2.19 2.18 -2.36; In 4: -1.23 0.67 -3.71; In 48: -1.66 -2.73 -2.37", "O": "atom 110", "is": "a hydroxyl's O", "neighbours_(and_how_many_O_each_metal_has)": "In at 2.19 Å (6 O), In at 2.24 Å (6 O), In at 2.48 Å (6 O); H at 0.979 Å", "from_the_defect_Å": 0.98, "in_the_perfect_film": "In at 2.07 Å (6 O), In at 2.09 Å (6 O), In at 2.19 Å (6 O)", "moved_from_there_Å": 0.26, "initial-state_shift_in_r²SCAN_eV": 1.11, "of_which_the_change_from_the_perfect_film_eV": 1.71, "absorption_in_the_perfect_film": {"cross-section_in_Mb_at_every_0.5_eV_from_528_eV": {"r²SCAN, whole hole": "0.00 0.00 0.00 0.02 0.07 0.15 0.30 0.56 0.77 0.83 0.81 0.76 0.66 0.60 0.54 0.45 0.41 0.44 0.47 0.56 0.70 0.74 0.68 0.63 0.60 0.58 0.54 0.48 0.45 0.43 0.37 0.33 0.36 0.41 0.39 0.35 0.37 0.40 0.39 0.38 0.38", "r²SCAN, half a hole": "0.00 0.00 0.02 0.05 0.10 0.19 0.34 0.55 0.75 0.88 0.95 0.91 0.82 0.78 0.66 0.52 0.48 0.48 0.52 0.66 0.79 0.80 0.79 0.78 0.77 0.74 0.65 0.58 0.55 0.49 0.41 0.41 0.47 0.48 0.43 0.43 0.46 0.44 0.42 0.40 0.41", "LAK, whole hole": "0.00 0.00 0.00 0.02 0.07 0.15 0.31 0.57 0.76 0.80 0.79 0.76 0.69 0.62 0.53 0.44 0.39 0.42 0.45 0.55 0.69 0.70 0.63 0.58 0.57 0.56 0.53 0.47 0.44 0.41 0.37 0.32 0.35 0.40 0.39 0.35 0.37 0.40 0.40 0.38 0.37"}, "peaks_in_eV_(and_Mb)": {"r²SCAN, whole hole": "532.5 (0.83), 538.3 (0.74), 544.6 (0.41), 546.6 (0.41)", "r²SCAN, half a hole": "533.1 (0.95), 538.2 (0.81), 544.3 (0.49), 546.0 (0.46)", "LAK, whole hole": "532.4 (0.80), 538.3 (0.72), 544.7 (0.40), 546.6 (0.41)"}, "edge_eV": {"r²SCAN, whole hole": 530.88, "r²SCAN, half a hole": 530.73, "LAK, whole hole": 530.85}, "mean_energy_eV": {"r²SCAN, whole hole": 538.39, "r²SCAN, half a hole": 538.43, "LAK, whole hole": 538.37}}, "absorption_with_the_defect": {"cross-section_in_Mb_at_every_0.5_eV_from_528_eV": {"r²SCAN, whole hole": "0.00 0.00 0.00 0.00 0.00 0.00 0.00 0.01 0.04 0.10 0.21 0.47 0.76 0.87 0.90 1.03 1.26 1.27 0.94 0.66 0.65 0.71 0.67 0.64 0.73 0.76 0.65 0.56 0.52 0.49 0.48 0.46 0.41 0.38 0.36 0.31 0.29 0.35 0.40 0.38 0.38", "r²SCAN, half a hole": "0.00 0.00 0.00 0.00 0.00 0.00 0.00 0.02 0.06 0.12 0.25 0.46 0.67 0.76 0.77 0.73 0.68 0.83 0.99 0.93 0.91 0.90 0.84 0.89 0.99 0.94 0.83 0.80 0.77 0.70 0.64 0.56 0.49 0.47 0.39 0.34 0.39 0.45 0.46 0.44 0.47", "LAK, whole hole": "0.00 0.00 0.00 0.00 0.00 0.00 0.00 0.01 0.04 0.09 0.18 0.41 0.74 0.91 0.97 1.13 1.34 1.24 0.89 0.63 0.60 0.66 0.65 0.61 0.68 0.73 0.65 0.54 0.51 0.49 0.47 0.46 0.41 0.37 0.36 0.33 0.29 0.32 0.38 0.39 0.37"}, "peaks_in_eV_(and_Mb)": {"r²SCAN, whole hole": "536.2 (1.31), 538.5 (0.71), 540.3 (0.77)", "r²SCAN, half a hole": "534.9 (0.77), 537.0 (0.99), 540.1 (0.99)", "LAK, whole hole": "536.1 (1.35), 538.7 (0.66), 540.4 (0.73)"}, "edge_eV": {"r²SCAN, whole hole": 533.1, "r²SCAN, half a hole": 533.0, "LAK, whole hole": 533.19}, "mean_energy_eV": {"r²SCAN, whole hole": 539.15, "r²SCAN, half a hole": 539.72, "LAK, whole hole": 539.12}}, "change_from_the_perfect_film_eV": {"edge": {"r²SCAN, whole hole": 2.22, "r²SCAN, half a hole": 2.26, "LAK, whole hole": 2.34}, "mean energy": {"r²SCAN, whole hole": 0.76, "r²SCAN, half a hole": 1.29, "LAK, whole hole": 0.75}}, "run_times": ["r²SCAN ground state, with core levels and field gradients, in VASP, 2 runs (180 to 181 atoms): 496 to 809 s each on 16 vCPUs (AMD EPYC).", "r²SCAN single point with a core hole, and its absorption at that density, in VASP, 2 runs (180 to 181 atoms): 2,045 to 3,615 s each on 16 vCPUs (AMD EPYC).", "r²SCAN single point with half a core hole, and its absorption at that density, in VASP, 2 runs (180 to 181 atoms): 1,976 to 2,134 s each on 16 vCPUs (AMD EPYC, Intel Xeon).", "LAK single point with a core hole, and its absorption at that density, in VASP, 2 runs (180 to 181 atoms): 2,199 to 2,510 s each on 16 vCPUs (AMD EPYC, Intel Xeon).", "LAK ground state, with core levels and field gradients, in VASP, 2 runs (180 to 181 atoms): 901 to 1,588 s each on 16 vCPUs (AMD EPYC, Intel Xeon)."]}